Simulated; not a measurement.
{"formula": "Na2Cu3(SeO3)4·4H2O", "space_group": "P2_1/c", "property": "effective masses", "method": {"name": "r²SCAN without spin–orbit coupling or phonons, as the bare bands' conductivity masses, averaged over each edge's carriers at 300 K", "program": "The DFT code and BoltzTraP2 26.3.1"}, "notes": ["A carrier's mass is the harmonic mean over directions.", "The distance to the next band is the least at one k-point, among the states within 0.1 eV of the edge.", "The moments are held in their order, which a real crystal may have lost at 300 K. Another order, even of nearly the same energy, can halve or double a heavy mass.", "Values are capped at 50 mₑ. A heavier mass is only rough, and the interpolation's noise can make it far too light.", "The remaining notes are on the crystal's structure and ground state.", "r²SCAN can choose the wrong magnetic order, or give one to a crystal that really has none."], "caution": "Some of these results are doubtful; see the notes after them.", "structure": {"cell": {"a": 5.212, "b": 8.943, "c": 15.798, "beta": 92.56}, "sites": [["Na", "4e", 0.2593, 0.1407, 0.5405], ["Cu", "2a", 0, 0, 0], ["Cu", "4e", 0.2963, 0.0691, 0.3292], ["H", "4e", 0.2014, 0.0732, 0.138], ["H", "4e", 0.2739, 0.7202, 0.908], ["H", "4e", 0.3835, 0.7556, 0.8197], ["H", "4e", 0.4422, 0.0258, 0.0875], ["Se", "4e", 0.2035, 0.7158, 0.0976], ["Se", "4e", 0.2127, 0.0427, 0.7736], ["O", "4e", 0.0092, 0.0687, 0.4052], ["O", "4e", 0.0701, 0.0575, 0.2281], ["O", "4e", 0.1275, 0.7063, 0.5001], ["O", "4e", 0.2725, 0.0584, 0.8784], ["O", "4e", 0.2733, 0.0764, 0.0802], ["O", "4e", 0.3699, 0.6762, 0.8622], ["O", "4e", 0.4199, 0.5988, 0.2467], ["O", "4e", 0.4711, 0.6186, 0.073]], "relaxed_in": "r²SCAN", "starting_structure": "a measured one from the Crystallography Open Database"}, "values": {"electron_mass_mₑ": "over 50", "electron_masses_by_direction_mₑ": {"along a": 28, "along b": "over 50", "normal to the ab plane": "over 50"}, "electron_density_of_states_mass_mₑ": 14, "effective_density_of_conduction_states_at_300_K_per_cm3": 1.3e+21, "distance_to_the_next_conduction_band_of_its_spin_eV": 0.0, "hole_mass_mₑ": 38, "hole_masses_by_direction_mₑ": {"at 19° from the normal to the bc plane": 22, "at 19° from c": 43, "along b": "over 50"}, "hole_density_of_states_mass_mₑ": 13, "effective_density_of_valence_states_at_300_K_per_cm3": 1.2e+21, "distance_to_the_next_valence_band_of_its_spin_eV": 0.0}, "ground_state": {"method": "r²SCAN", "program": "dft", "energy_above_hull_meV_per_atom": 0, "magnetic_order": "antiferromagnetic"}, "notes_on_the_results": {"notes": ["Electrons: 28.2 mₑ along a, 150 along b and 2200 normal to the ab plane, with a harmonic mean of 70. Their density-of-states mass, with all bands and valleys, is 13.6 mₑ. At the edge's own wavevector, the next band of its spin lies 0.02 eV higher. Among the states within 0.1 eV of the edge, that vertical distance falls to zero.", "Holes: 21.9 mₑ at 19° from the normal to the bc plane, 42.6 at 19° from c and 110 along b, with a harmonic mean of 38.3. Their density-of-states mass, with all bands and valleys, is 13.0 mₑ. At the edge's own wavevector, the next band of its spin lies 0.04 eV lower. Among the states within 0.1 eV of the edge, that vertical distance falls to zero.", "The gap of these bands, 1.68 eV, is well under HSE06's, 4.09, but HSE06 can overstate the gaps of such compounds, so either may be the nearer.", "The magnetic cell is twice as large as the crystal's primitive cell. That folds the bands, so the next band can be the same one, brought from another wavevector.", "The interpolation failed our checks on a uniform k-mesh of 45 points, so these masses are from one of 120, with any finer points near the band edges.", "The remaining notes are on the crystal's structure and ground state.", "Without a U, the gap in r²SCAN of a compound with moments on an open d shell can be several times too narrow."], "on_the_method": {"known_error": "We have no test on magnets or on bands as narrow as its electrons' and holes', whose masses depend strongly on the functional, and whose real carriers often hop as small polarons."}}, "run_times": {"this_property": ["r²SCAN single point with band energies, 18 runs (132 atoms, 32 k-points, spin-polarised): from 4.2 min (bands at 16 k-points) to 22 min (bands at 108 k-points) on 16 vCPUs, summing to 4.2 h.", "BoltzTraP2, band interpolation and Boltzmann transport, 2 runs (132 atoms, 40 bands): 5 s (16 irreducible k-points) and 9 s (220 irreducible k-points) on 4 vCPUs (AMD EPYC).", "Together these used 68 vCPU-hours."]}}